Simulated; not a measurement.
{"formula": "ScFe2Ga2C", "space_group": "P4/mmm", "property": "electric field gradients and quadrupole couplings", "method": {"name": "r²SCAN", "program": "dft", "known_error": "In our tests on 74 crystals, none a known magnet or with a U, 83 quadrupole couplings lay typically 10% from the measured ones, but small ones can be far off, and in four salts with nearly degenerate d orbitals Fe's Mössbauer splittings were mostly 1.6 to 3 times too large."}, "notes": ["The gradients are for atoms at rest. Vzz is the tensor's principal value of largest size. A coupling is the size of eQVzz/h, for the isotope's tabulated quadrupole moment Q (Stone, IAEA, INDC(NDS)-0833, 2021).", "The gradients are those of the magnetic state, whose order, uneven filling of the orbitals or slight distortion can give a site a gradient or an asymmetry that the structure's symmetry forbids. Where it makes a site's atoms differ, the largest is given. An NQR line leaves out the hyperfine field of that order, which would split it.", "The remaining notes are on the crystal's structure and ground state.", "r²SCAN puts the magnetic metals Cr, Fe and Co too low in energy beside many of their compounds, so one that has been made can seem unstable, most of all where that element is among its competing phases.", "r²SCAN can give a metal moments that are too large, or that the real one lacks, and can choose the wrong order."], "caution": "Some of these results are doubtful; see the notes after them.", "structure": {"cell": {"a": 3.85, "c": 5.395}, "sites": [["Sc", "1a", 0, 0, 0], ["Fe", "2e", 0, 0.5, 0.5], ["Ga", "2h", 0.5, 0.5, 0.2169], ["C", "1b", 0, 0, 0.5]], "relaxed_in": "r²SCAN", "starting_structure": "a calculated one from the Alexandria database"}, "values": {"sites": {"Sc": {"Vzz_1e21_V_per_m2": -0.73, "asymmetry": 0.43, "isotope": "45Sc", "quadrupole_coupling_size_MHz": 3.89, "highest_NQR_line_MHz": 0.818}, "Fe": {"Vzz_1e21_V_per_m2": 3.72, "asymmetry": 0.87}, "Ga": {"Vzz_1e21_V_per_m2": -2.15, "asymmetry": 0.03, "Vzz_axis": "along c (towards a neighbouring Ga)", "isotope": "69Ga", "quadrupole_coupling_size_MHz": 8.89, "highest_NQR_line_MHz": 4.44}, "C": {"Vzz_1e21_V_per_m2": 2.91, "asymmetry": 0.01}}}, "ground_state": {"method": "r²SCAN", "program": "dft", "energy_above_hull_meV_per_atom": 140, "magnetic_order": "antiferromagnetic"}, "notes_on_the_results": {"notes": ["By Löwdin's projections, Ga's p orbital along the axis of Vzz holds 0.83 electrons, and the two across it 0.86 each on average. These counts move charge from anions to cations, so they compare only between sites with like neighbours, and to about 0.03 electron. In our tests an imbalance of under 0.2 electron followed the gradient poorly.", "At Sc, Fe and C, a coarser mesh of k-points may change the gradient by up to a quarter, or by 0.04 × 10²¹ V/m² where it is small.", "Where the asymmetry is near 1, Vzz's sign and axis say little.", "The remaining notes are on the crystal's structure and ground state.", "In its magnetic order, a distortion strains the crystal by up to 1.1%, which is averaged out in the structure that is given."]}, "run_times": {"this_property": ["r²SCAN single point with electric field gradients, 2 runs (12 atoms, spin-polarised): 28 s (600 k-points) and 53 s (1,152 k-points) on 16 vCPUs (AMD EPYC).", "r²SCAN single point (12 atoms, 800 k-points, spin-polarised): 52 s on 16 vCPUs (AMD EPYC).", "Together these used 35 vCPU-minutes."]}}